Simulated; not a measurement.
{"fragment": "SiCl3", "formula": "SiCl3", "face": "Co(0001)", "about": "Part of a network of reactions for the thermal atomic layer deposition of Co on itself. The slab was cut from the crystal at rev-vdW-DF2's lattice (a = 2.478, c = 4.003 Å), and is 6.0 Å thick, with its lowest 50% of atoms held. It's a magnet in rev-vdW-DF2, with up to 1.7 μB on an atom, and the learned potentials that proposed its structures take no spin. In rev-vdW-DF2's tests of this slab with Cl, CO and an adatom, a finer k-mesh than the energies' moved an energy of adsorption by up to 0.02 eV (1.2%), a wider cell (where the site was the same) by 0.01 eV (0.7%), and more held layers by 0.02 eV (0.9%), where the percentages are of those energies' mean size. r²SCAN+rVV10 makes the clean slab a stronger magnet than rev-vdW-DF2 does (1.80 μB an atom against 1.67), and can stand apart on it: counted from CH₄ and H₂, it puts a C atom 0.67 eV higher, against at most 0.13 on the pure metals without spin.", "method": "Plane-wave PAW DFT. rev-vdW-DF2 made the structures and vibrations, from starts that learned potentials proposed, and r²SCAN+rVV10, optB88-vdW and RPBE are single points on those structures. optB88-vdW is close kin to rev-vdW-DF2, so their agreement shows little, and RPBE has no dispersion, so it binds large fragments too weakly. A star marks what is adsorbed. Each fragment is alone in its cell on a clean face, where a film that grows is crowded and rough. Energies are electronic, with no zero-point energy unless they say so. The slab is Co64, with its lowest 32 atoms held, in a cell of 0.85 nm² by 22.5 Å, with a dipole correction. Its k-mesh is 2×2 shifted for structures and 3×3 shifted for energies, which are extrapolated from a Gaussian smearing of 0.2 eV. Each energy had a search for lower electronic states. rev-vdW-DF2's also tested for a magnet, and the other methods have spin only where it found one. Free molecules and solids were relaxed in rev-vdW-DF2 too, in cells and meshes of their own, and each method has one cutoff for them and the slab. Atoms count as bonded within 1.22 times the sum of their covalent radii plus 0.1 Å, and hollows of different stacking aren't told apart. Wavenumbers are with the slab held still, so by the reduced mass the stretch of a bond to one of its atoms is too low, by up to about half where that atom is much the lighter.", "search": "The learned potential PET-MAD relaxed 112 starts, which were made by docking it at random sites. It then tried 64 changes to the lowest. Another learned potential relaxed 144 more starts. DFT relaxed 5 of the proposed structures.", "known_errors": ["Against 9 binding energies of H, O and small molecules on Ru, Rh and Ir, derived from measurements, the mean absolute error was 0.33 eV (29% of the mean size) in rev-vdW-DF2, 0.49 (43%) in r²SCAN+rVV10, 0.33 (29%) in optB88-vdW and 0.29 (25%) in RPBE. In rev-vdW-DF2, all of them were too strong. RPBE's error is mostly that of NH₃ and two alkanes, which it binds too weakly or not at all. In rev-vdW-DF2, 7 differences between them of over 0.2 eV (0.61 on average) were 25% off, and 100% had the right sign. So rev-vdW-DF2 missed our pass mark (0.2 eV and 25%, with differences under 50% off and 85% right in sign). Trends between faces are barely tested. No measured case had a halogen, a precursor or a large ligand, or was on Mo or a compound.", "A random 75 early fragments were searched again, about three times as hard and from another seed. In rev-vdW-DF2 that found a state over 0.1 eV lower (3% of a mean formation energy) in 6 of them, by at most 0.8 eV. The larger ones among them had had about 50 to 65 starts on PET-MAD, where later ones have 112."], "first_starts_that_became_something_else_on_PET-MAD": {"SiCl2* + Cl*": 51, "SiCl* + 2 Cl*": 21, "3 Cl* + Si*": 12}, "formation_energy_eV": {"reaction": "3 HCl(g) + SiH4(g) → SiCl3* + 3.5 H2(g)", "rev-vdW-DF2": -3.83, "r²SCAN+rVV10": -4.03, "optB88-vdW": -3.88, "RPBE": -2.42, "range": "1.61 eV, 45% of their mean size (0.20 eV without RPBE)", "signs": "agree"}, "in_rev-vdW-DF2": {"bonded": "Cl to 1 Co (×2); Si to 3 Co", "bonds_to_the_slab_Å": {"Cl1–Co(s)": [2.5], "Si2–Co(s)": [2.17, 2.79, 2.8], "Cl3–Co(s)": [2.5]}, "own_bonds_Å": {"Cl1–Si2": 2.19, "Si2–Cl3": 2.18, "Si2–Cl4": 2.08}, "bader_charge_e": -0.24, "bader_charges_e": {"Cl1": -0.67, "Si2": 1.82, "Cl3": -0.67, "Cl4": -0.72}, "work_function_eV": {"clean": 5.21, "with_it": 5.32}, "d_band_centre_of_the_bonded_atoms_when_clean_eV": -1.39, "moment_of_the_cell_μB": {"clean": 106.89, "with_it": 106.11}, "largest_move_of_a_slab_atom_Å": 0.08, "wavenumbers_cm-1": "33 40 40 80 105 145 150 163 252 369 389 514", "poses_and_their_eV_above_it_on_the_structures_mesh": [["Cl to 1 Co (×2); Si to 3 Co", 0.0], ["Si to 1 Co; Cl to 1 Co (×2)", 0.05]], "structure_Å": "Cl1 0.00 0.00 2.54; Si2 1.64 -1.36 2.04; Cl3 3.26 0.02 2.54; Cl4 1.65 -2.65 3.67; Co(s) 0.36 0.15 0.07; Co(s) 1.63 -2.03 -0.02; Co(s) 2.90 0.16 0.07"}, "run_times": ["a search for a fragment's poses with the learned potential PET-MAD (68 atoms): 333 s on 16 vCPUs (AMD EPYC).", "relaxations with a learned potential, and not DFT (68 atoms): 23 s on one shared H100.", "rev-vdW-DF2 relaxation of a slab, 6 runs (64 to 68 atoms): 82 to 485 s each on 16 vCPUs (AMD EPYC, Intel Xeon).", "rev-vdW-DF2 single point on a slab, with a search for lower electronic states, 4 runs (64 to 68 atoms): 138 to 294 s each on 16 vCPUs (AMD EPYC, Intel Xeon).", "r²SCAN+rVV10 single point on a slab, with a search for lower electronic states, 2 runs (64 to 68 atoms): 241 to 389 s each on 16 vCPUs (AMD EPYC).", "optB88-vdW single point on a slab, with a search for lower electronic states, 2 runs (64 to 68 atoms): 205 to 277 s each on 16 vCPUs (AMD EPYC, Intel Xeon).", "RPBE single point on a slab, with a search for lower electronic states, 2 runs (64 to 68 atoms): 124 to 146 s each on 16 vCPUs (AMD EPYC).", "rev-vdW-DF2 force constants of an adsorbate by finite differences in the DFT code (68 atoms): 431 s on 16 vCPUs (AMD EPYC)."]}